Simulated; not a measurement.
{"formula": "Fr2Np2O7", "space_group": "C2/m", "property": "Mössbauer parameters", "of": {"nucleus": "237Np"}, "method": {"name": "r²SCAN", "program": "dft", "known_error": "In our tests its isomer shifts missed 6 measured ones by 6 mm/s on average, of a range of 92."}, "notes": ["The parameters are for atoms at rest. They are calculated with harder PAW data than usual. Velocities are for the γ ray of 59.54 keV. They are calculated without the U, on the structure and in the magnetic order that r²SCAN+U gave. The coupling is eQVzz, for the ground level's tabulated quadrupole moment Q of +3886 mb (Stone, IAEA, INDC(NDS)-0833, 2021).", "The isomer shift is against NpAl₂, from the density at the nucleus by a straight line that is fitted to the measured shifts of 6 sites. So few sites, of which only one is in a metal, make the known error itself unsure. The one of Np(VI) was missed by 16 mm/s when it was left out of the fit. We haven't compared this nucleus's calculated couplings with measured ones.", "Spin–orbit coupling is left out, which can move the gradients at and beside Np. In our tests it moved some heavy elements' by next to nothing, and Bi's in Bi₂Se₃ by over half.", "The gradients are those of the magnetic state, whose order, uneven filling of the orbitals or slight distortion can give a site a gradient or an asymmetry that the structure's symmetry forbids.", "The remaining notes are on the crystal's structure and ground state.", "Nearly all the compounds of Fr from which the hull is built are copies of like elements' compounds, so a missing competing phase is likelier than usual.", "The ground state's moments on neptunium are the spins alone, without the orbital moments that spin–orbit coupling brings. The real moments on neptunium, and their order, may be quite different, or they may vanish.", "With spin–orbit coupling a gap in r²SCAN+U is usually too narrow, so it needn't be nearer the real one than the gap without.", "r²SCAN+U can choose the wrong magnetic order, or give one to a crystal that really has none."], "caution": "The crystal's structure or ground state is in some doubt; see the notes after the results.", "values": {"sites": {"Np": {"isomer_shift_mm_per_s": -52, "quadrupole_coupling_mm_per_s": null}}}, "structure": {"cell": {"a": 14.343, "b": 4.397, "c": 7.664, "beta": 113.74}, "sites": [["Fr", "4i", 0.4005, 0, 0.6032], ["Np", "4i", 0.1492, 0, 0.991], ["O", "2a", 0, 0, 0], ["O", "4i", 0.093, 0, 0.7311], ["O", "4i", 0.2044, 0, 0.2507], ["O", "4i", 0.3109, 0, 0.0027]], "relaxed_in": "r²SCAN+U (U = 1 eV on Np)", "starting_structure": "a guess, made by putting other elements into another crystal's structure, with its cell estimated from like compounds, by learned potentials and a fit to DFT's volumes"}, "ground_state": {"method": "r²SCAN+U", "program": "dft", "energy_above_hull_meV_per_atom": 0, "magnetic_order": "antiferromagnetic"}, "notes_on_the_results": {"notes": ["At Np the calculation gives a quadrupole coupling eQVzz of +150.06 mm/s, from Vzz = +76.7 towards a neighbouring O and η = 0.24, with Vzz in 10²¹ V/m².", "No quadrupole coupling is given as a value, since the f shell may be partly filled, and this calculation can't be relied on for which of its orbitals are filled.", "No hyperfine field is given, since at Np it usually comes mostly from the 5f electrons' orbital moment, which needs spin–orbit coupling.", "The remaining notes are on the crystal's structure and ground state.", "The electrons with a U may settle in several states, and this is the lowest that a search found in this cell."]}, "run_times": {"this_property": ["r²SCAN single point (11 atoms, 48 k-points, spin-polarised): 1.7 min on 4 vCPUs (Intel Xeon).", "r²SCAN single point (11 atoms, 200 k-points, spin-polarised): 31 s on 16 vCPUs (AMD EPYC).", "r²SCAN single point with electric field gradients (11 atoms, 200 k-points, spin-polarised, 800 eV cutoff): 1.8 min on 16 vCPUs (Intel Xeon).", "Together these used 44 vCPU-minutes."]}}